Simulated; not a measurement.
{"formula": "PoCl6F2", "space_group": "P-1", "property": "refractive index and optical absorption", "method": {"name": "r²SCAN with spin–orbit coupling, by independent particles, with the shift that would give HSE06's gap without the coupling, and without excitons, local fields or phonons", "program": "dft", "known_error": "In our tests it missed 15 measured gaps of compounds of Tl, Pb or Bi by 0.4 eV on average, mostly too low, and eight refractive indices were 4% too high."}, "notes": ["Each transition is smeared by 0.1 eV, which limits how well an onset is placed.", "The remaining notes are on the crystal's structure and ground state.", "Nearly all the compounds of Po from which the hull is built are copies of like elements' compounds, so a missing competing phase is likelier than usual.", "The ground state's two gaps alone don't show whether spin–orbit coupling has inverted the bands.", "Without spin–orbit coupling, the gap in r²SCAN+rVV10 of a compound of Pb, Bi or Po can be far wider than the real one, as it is in PbTe and Bi₂Te₃.", "With spin–orbit coupling a gap in r²SCAN+rVV10 is usually too narrow, unless the bands are inverted, so it needn't be nearer the real one than the gap without."], "caution": "Some of these results are doubtful; see the notes after them.", "structure": {"cell": {"a": 3.747, "b": 8.098, "c": 7.545, "alpha": 77.85, "beta": 86.06, "gamma": 76.89}, "sites": [["Po", "1a", 0, 0, 0], ["Cl", "2i", 0.0628, 0.5455, 0.3695], ["Cl", "2i", 0.0761, 0.904, 0.6107], ["Cl", "2i", 0.1898, 0.6856, 0.9655], ["F", "2i", 0.4836, 0.0731, 0.8362]], "relaxed_in": "r²SCAN+rVV10", "starting_structure": "a guess, made by putting other elements into another crystal's structure, with its cell estimated from like compounds, by learned potentials and a fit to DFT's volumes"}, "values": {"refractive_index_at_long_wavelengths": 2.14, "electronic_permittivity": 4.57, "refractive_index_at_589_nm": 2.36, "refractive_index_at_589_nm_by_polarisation": {"at 4° from a": 1.8, "at 37° from c": 2.49, "at 50° from b": 2.69}, "birefringence_at_long_wavelengths": 0.648, "birefringence_at_589_nm": 0.889, "abbe_number": null, "onset_of_direct_absorption_at_1_per_μm_eV": 1.66, "onset_above_band_gap_eV": 0.37, "onset_of_direct_absorption_at_10_per_μm_eV": 2.55, "direct_absorption_at_589_nm_per_μm": 3.1, "efficiency_of_an_ideal_solar_cell_0.5_μm_thick_by_direct_absorption_percent": 24.2}, "ground_state": {"method": "r²SCAN+rVV10", "program": "dft", "energy_above_hull_meV_per_atom": 116, "magnetic_order": "none"}, "notes_on_the_results": {"notes": ["Every transition is moved up by 0.76 eV, which without the coupling would make the least direct gap 1.63 eV, as in HSE06. The coupling narrows r²SCAN's least direct gap by 0.33 eV, to 0.54 eV, which the shift makes 1.30 eV. It narrows r²SCAN's band gap by 0.34 eV, and the same change turns the 1.63 eV in HSE06 into 1.29 eV.", "Direct absorption that is under 1 per μm, but can still matter in a thick piece, begins at the least direct gap of 1.30 eV.", "Some polarisation reaches 1 per μm at 1.52 eV, and at 1.91 eV all of them do, a spread of 0.39 eV. The first polarisation lies at 36° from b and the last at 5° from a, 76° apart.", "Up to 8 eV, the mean ε₂, smoothed by 0.1 eV, has peaks of 2.7 at 3.4 eV, 4.5 at 4.7 eV and 4.4 at 6.4 eV.", "Light of 589 nm lies above the direct gap, so the index there is the real part of a complex one, which we haven't tested and which can change fast with the wavelength. The mean index rises by 0.1958 from 656 to 486 nm, for an Abbe number of 6.9, which doesn't count, since the crystal absorbs at or near those wavelengths.", "Sunlight (AM1.5G) offers 36.1 mA/cm² above the band gap of 1.29 eV, of which a film 500 nm thick on a mirror, with no reflection at its front, absorbs 26.6. With only the radiative loss of a perfect absorber with that gap, a film's efficiency would be 24.2%. That is as uncertain as the absorption near the edge.", "Without the coupling, by the same functional and shift, absorption would reach 1 per μm at 2.21 eV, which is 0.58 eV above its band gap of 1.63 eV; the spread between polarisations would be 1.41 eV; at 589 nm the absorption would be 1.1 per μm and the index 2.21; a film's efficiency would be 15.7%.", "Local fields would lower the index and the absorption most for light polarised perpendicular to its chains. The shift exceeds the unshifted direct gap with the coupling, so the strength of the absorption near the edge is uncertain."]}, "run_times": {"this_property": ["r²SCAN single point (9 atoms, 54 k-points): 17 s on 4 vCPUs (Intel Xeon).", "r²SCAN single point (9 atoms, 192 k-points): 13 s on 16 vCPUs (Intel Xeon).", "r²SCAN single point with band energies (9 atoms, 112 k-points, bands at 292 k-points): 15 s on 16 vCPUs (Intel Xeon).", "r²SCAN single point with band energies (9 atoms, 112 k-points, bands at 23 k-points): 38 s on 4 vCPUs (Intel Xeon).", "HSE06 single point with band energies (9 atoms, 72 k-points, bands at 4 k-points): 34 s on 16 vCPUs (Intel Xeon).", "r²SCAN+SOC single point with band energies (9 atoms, 72 k-points, with a search for the band edges over many further k-points): 3.9 min on 16 vCPUs (Intel Xeon).", "r²SCAN+SOC ground state and band symmetries (9 atoms, 128 k-points): 78 s on 16 vCPUs (Intel Xeon).", "r²SCAN+SOC single point with independent-particle optics (9 atoms, 144 k-points, 1,152-point k-mesh for the optics, 82 empty bands): 19 min on 16 vCPUs (AMD EPYC).", "r²SCAN single point with independent-particle optics (9 atoms, 144 k-points, 1,152-point k-mesh for the optics, 41 empty bands): 2.2 min on 16 vCPUs (Intel Xeon).", "r²SCAN single point with independent-particle optics (9 atoms, 160 k-points, 41 empty bands, k·p interpolation between the k-points): 17 min on 4 vCPUs (Intel Xeon).", "Together these used 8.5 vCPU-hours."]}}